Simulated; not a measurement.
{"material": "amorphous Ge₂₀P₁₂In₈Se₆₀", "family": "infrared chalcogenide glasses", "design": {"base": "Se", "second": "Ge", "second_percent": 20, "third": "P", "third_percent": 12, "fourth": "In", "fourth_percent": 8}, "nominal_atomic_percent": {"Ge": 20.0, "In": 8.0, "P": 12.0, "Se": 60.0}, "method": "One cell of this glass, which learned potentials quenched from the melt and DFT then relaxed. One cell's values scatter about the glass's. The melts were cooled under a load, which was chosen to bring six trial glasses near their measured densities. So fast a quench leaves more disorder than a real glass has, and the composition may really crystallise or unmix. VASP then calculated the cells in r²SCAN+rVV10 at one k-point, without spin. A cell counts as relaxed if no force is over 0.15 eV/Å. A learned potential proposes how the ions follow a strain or a field, and directions in which it slides are pinned. That can leave one cell's modulus a fifth too high. The moduli are Voigt's averages, an upper bound. Neighbours are counted within 0.4 Å of the sum of their covalent radii but not across four-membered rings, and their means are over the atoms. The mean bond length averages each kind of bond's median. The formation energy is from the elements' crystals and molecules, whose runs had their own cutoff and k-meshes, with no correction. The electrons' responses are plain r²SCAN's. The spectrum is of independent electrons on a finer mesh, with the empty bands raised by HSE06's shift. Tauc's line is fitted where α is 100,000 to 400,000 per cm. The index is at 1550 nm, from that spectrum alone. The index leaves out the defects' absorption, below the Tauc gap or under 0.25 eV in r²SCAN. A nearly gapless cell's index can be a fifth from the others'.", "check_against_measurements": {"summary": "Against measurements on chalcogenide films and glasses, this method's mean error, and its root-mean-square error in a change, were: density 3% low and 4% (32 cases, and 1 with no value); Young's modulus 14% low and 20% (32 cases); index 7% high and 11% (18 cases); dielectric constant κ 4% high and 24% (8 cases, and 2 with no value); Tauc gap 22% low and 29% (27 cases). Over amorphous materials of all sorts, they were 1% high and 2% for 50 bond lengths, and 1% high and 13% for 53 coordination numbers. Between like materials the Tauc gap did no better than predicting no change. There were too few cases to judge dielectric constant κ. No formation energy or thermal conductivity was compared.", "properties": {"density": {"bar": "met", "least_change_taken_as_resolved": "10%"}, "Young's modulus": {"bar": "missed, with an error in a change of 20%, against a bar of 13% and 44% for predicting no change", "least_change_taken_as_resolved": "22%"}, "refractive index": {"bar": "missed, with an error in a change of 11%, against a bar of 3.5% and 22% for predicting no change", "least_change_taken_as_resolved": "13%"}, "mean bond length": {"bar": "missed, with an error in a change of 2.7% among films, against a bar of 2% and 22% for predicting no change", "least_change_taken_as_resolved": "4%"}, "mean coordination number": {"bar": "missed, with an error in a change of 13% (15% among films), against a bar of 10% and 69% for predicting no change", "least_change_taken_as_resolved": "17%"}}, "failed": {"Tauc gap, between like materials": "an error in a change of 29%, against a bar of 9% and 24% for predicting no change"}}, "atoms_in_the_cell": {"Ge": 20, "In": 8, "P": 12, "Se": 60}, "density_g_per_cm3": 4.327, "youngs_modulus_gpa": 23.017, "mean_coordination": 2.72, "mean_bond_length_angstrom": 2.41, "formation_energy_ev_per_atom": -0.201, "static_dielectric_constant": 10.571, "refractive_index": 2.662, "tauc_gap_ev": 1.492, "bulk_modulus_gpa": 18.07, "shear_modulus_gpa": 8.937, "electronic_dielectric_constant": 6.961, "hse06_gap_between_levels_at_gamma_ev": 1.022, "failures": [], "structure_from_the_learned_potential": {"cubic_cell_side_angstrom": 14.101, "positions_angstrom": {"Ge": [[4.755, 9.079, 3.326], [4.83, 4.674, 0.284], [3.422, 6.448, 11.881], [0.996, 13.776, 10.004], [12.394, 4.487, 2.431], [10.53, 3.63, 11.008], [9.45, 11.042, 1.839], [7.327, 0.804, 9.322], [9.538, 10.677, 5.354], [13.594, 1.327, 1.53], [11.626, 9.297, 13.681], [2.866, 6.776, 5.097], [11.004, 11.192, 8.34], [1.98, 5.712, 8.407], [1.3, 12.587, 2.212], [5.817, 8.48, 9.606], [9.604, 1.359, 8.386], [3.611, 11.45, 0.728], [12.006, 6.899, 11.744], [6.271, 6.939, 5.843]], "In": [[10.805, 7.006, 4.637], [8.233, 4.793, 2.439], [3.781, 14.092, 5.281], [1.754, 3.433, 1.269], [9.274, 7.386, 10.164], [0.235, 13.138, 6.161], [5.407, 13.833, 11.797], [7.563, 2.415, 13.002]], "P": [[3.081, 10.677, 11.358], [6.535, 2.241, 4.329], [11.302, 11.898, 4.397], [12.478, 11.627, 11.068], [10.474, 13.449, 7.312], [8.675, 13.066, 13.648], [3.934, 6.526, 1.387], [7.618, 1.055, 5.847], [10.732, 13.91, 5.194], [13.8, 5.543, 5.686], [5.97, 1.051, 7.396], [3.039, 1.917, 8.383]], "Se": [[6.171, 6.537, 8.177], [13.559, 8.141, 13.005], [3.739, 4.102, 8.401], [1.59, 4.795, 4.827], [10.611, 6.098, 2.081], [2.446, 8.531, 3.565], [4.288, 2.896, 1.635], [9.938, 1.79, 12.374], [1.554, 6.823, 10.49], [6.614, 0.149, 0.053], [9.886, 8.648, 6.47], [2.024, 1.594, 6.355], [2.096, 12.224, 4.474], [3.647, 4.162, 12.387], [9.69, 13.397, 1.595], [2.952, 13.722, 0.945], [7.889, 9.514, 9.901], [8.677, 11.944, 7.291], [4.802, 5.48, 4.727], [2.515, 7.69, 7.226], [7.233, 4.871, 14.008], [10.314, 12.061, 10.505], [0.52, 1.936, 13.621], [8.607, 4.886, 10.443], [0.915, 1.953, 3.266], [5.1, 11.281, 2.549], [5.655, 7.215, 11.587], [8.22, 5.935, 4.827], [5.107, 13.072, 7.26], [13.186, 13.793, 11.365], [11.487, 2.442, 1.749], [9.976, 7.687, 12.891], [12.396, 4.616, 12.117], [12.624, 0.909, 5.726], [5.866, 7.713, 1.693], [7.126, 12.748, 10.248], [1.205, 2.01, 9.752], [8.019, 10.364, 3.582], [12.948, 10.949, 5.528], [13.398, 7.63, 5.166], [13.133, 13.148, 1.963], [13.837, 4.957, 7.861], [1.08, 12.118, 8.394], [6.025, 2.243, 10.812], [11.526, 2.497, 9.158], [1.492, 10.47, 1.082], [2.853, 13.024, 11.491], [11.345, 9.579, 1.926], [8.29, 2.267, 2.86], [0.134, 5.535, 1.489], [5.508, 0.418, 3.454], [4.111, 10.184, 9.336], [12.099, 4.28, 4.951], [11.753, 7.659, 9.536], [2.685, 7.528, 13.875], [8.878, 2.779, 6.665], [4.835, 10.784, 12.848], [8.148, 10.851, 13.936], [5.715, 9.211, 5.524], [12.034, 11.56, 13.303]]}}, "structure_relaxed_by_dft": {"cubic_cell_side_angstrom": 14.213, "positions_angstrom": {"Ge": [[4.781, 9.176, 3.382], [4.766, 4.707, 0.37], [3.264, 6.401, 11.983], [0.975, 13.775, 9.928], [12.387, 4.487, 2.359], [10.461, 3.745, 11.186], [9.514, 11.231, 1.898], [7.453, 0.888, 9.47], [9.537, 10.916, 5.5], [13.684, 1.223, 1.688], [11.658, 9.508, 13.709], [3.071, 6.762, 5.239], [11.185, 10.996, 8.132], [2.059, 5.581, 8.523], [1.348, 12.63, 2.291], [5.829, 8.547, 9.719], [9.672, 1.533, 8.44], [3.656, 11.526, 0.764], [11.765, 7.028, 11.764], [6.554, 7.04, 5.712]], "In": [[11.429, 7.662, 4.298], [8.389, 4.829, 2.536], [3.813, 14.186, 5.445], [1.647, 3.392, 1.223], [9.05, 7.24, 9.53], [0.137, 13.134, 6.135], [5.48, 13.812, 11.905], [7.512, 2.457, 13.126]], "P": [[3.156, 10.709, 11.447], [6.52, 2.21, 4.45], [11.231, 12.179, 4.478], [12.727, 11.528, 11.102], [10.662, 13.665, 7.593], [8.681, 13.224, 13.759], [3.856, 6.631, 1.378], [7.691, 1.045, 5.926], [10.841, 14.163, 5.453], [14.053, 5.714, 5.802], [6.098, 1.109, 7.508], [3.151, 1.862, 8.459]], "Se": [[6.604, 6.702, 8.128], [13.488, 8.289, 12.834], [3.851, 4.036, 8.637], [1.64, 4.964, 4.698], [10.625, 5.852, 1.593], [2.526, 8.585, 3.792], [4.18, 2.982, 1.785], [9.905, 1.838, 12.481], [1.392, 6.625, 10.581], [6.617, 0.155, 0.088], [10.024, 8.96, 6.718], [2.152, 1.732, 6.439], [2.153, 12.289, 4.566], [3.532, 4.141, 12.622], [9.775, 13.561, 1.57], [2.97, 13.793, 0.987], [7.883, 9.467, 10.252], [8.88, 12.172, 7.535], [5.02, 5.499, 4.8], [2.904, 7.524, 7.479], [7.136, 4.879, 14.199], [10.566, 11.287, 10.484], [0.347, 1.795, 13.799], [8.494, 4.955, 10.758], [1.003, 1.892, 3.312], [5.121, 11.388, 2.62], [5.496, 7.101, 11.562], [8.528, 6.581, 4.518], [5.224, 13.232, 7.432], [13.066, 13.809, 10.934], [11.588, 2.289, 2.041], [9.922, 8.093, 12.891], [12.223, 4.797, 12.371], [12.824, 0.956, 5.732], [5.757, 7.841, 1.627], [7.388, 12.928, 10.427], [1.344, 1.896, 9.885], [8.073, 10.589, 3.674], [13.03, 11.064, 5.142], [13.868, 7.824, 5.967], [13.278, 13.134, 2.107], [14.16, 4.679, 7.821], [1.287, 12.182, 8.281], [5.951, 2.157, 10.959], [11.504, 2.772, 9.273], [1.568, 10.498, 1.152], [2.819, 13.006, 11.512], [11.382, 9.739, 1.879], [8.221, 2.298, 2.939], [0.042, 5.493, 1.37], [5.487, 0.406, 3.542], [4.296, 10.398, 9.437], [12.299, 4.624, 4.889], [11.643, 7.358, 9.42], [2.553, 7.537, 13.972], [8.891, 2.868, 6.643], [4.898, 10.902, 12.965], [8.187, 11.015, 14.109], [5.761, 9.276, 5.579], [12.201, 11.772, 13.299]]}}, "run_times": ["melt and quench on a learned NEP in LAMMPS, and an anneal on PET-MAD-S 1.6, 6 runs (100 atoms): 1,306 to 1,534 s each on 4 vCPUs (AMD EPYC).", "r²SCAN+rVV10 relaxation in VASP, 6 runs (100 atoms): 465 to 1,282 s each on 16 vCPUs (AMD EPYC, Intel Xeon).", "r²SCAN response to a field in VASP, 4 runs (100 atoms): 1,567 to 2,418 s each on 16 vCPUs (AMD EPYC).", "r²SCAN+rVV10 force constants in VASP, 4 runs (100 atoms): 600 to 730 s each on 16 vCPUs (AMD EPYC).", "r²SCAN+rVV10 elastic constants in VASP, 5 runs (100 atoms): 792 to 1,096 s each on 16 vCPUs (AMD EPYC).", "HSE06 levels in VASP, 4 runs (100 atoms): 177 to 278 s each on 16 vCPUs (AMD EPYC, Intel Xeon).", "r²SCAN optical spectrum in VASP, 4 runs (100 atoms): 425 to 1,010 s each on 16 vCPUs (AMD EPYC, Intel Xeon).", "r²SCAN+rVV10 elastic constants in VASP, with no result: 1,158 s on 16 vCPUs (AMD EPYC)."]}